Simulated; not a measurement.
{"formula": "Rb3Li2PuF9", "space_group": "P-3m1", "property": "relaxed structure and formation energy", "method": {"name": "r²SCAN+U (U = 1 eV on Pu)", "program": "dft", "known_error": "On 18 oxides and halides of Np and Pu in our tests, each left out of the fit of its elements' energies, it missed measured formation enthalpies by 0.04 eV per atom on average, but, partly against estimated enthalpies, it put some halides 0.05 to 0.27 too low."}, "notes": ["A learned potential took the relaxation's first steps, and DFT finished it. No distortion of lower symmetry was looked for, except any that an order of spins or orbitals brings, so the crystal may be unstable against one.", "The values with spin–orbit coupling rest on a further run, with no atom moved and the spins started along c. All the others leave it out.", "The hull is built from a list of measured and predicted phases of these elements, in the same method. Most of those were relaxed by a learned potential and then loosely by DFT, which in a few left the potential's cell as it was.", "The energies of the metals with a U, and of O₂, F₂ and Cl₂, each have a shift that is fitted to measured formation enthalpies.", "The density takes Pu's mass number as 244.", "A label such as Rb1 counts that element's sites, in the structure's order.", "The formation energy is relative to bcc Rb, bcc Li, Pu's fitted energy and F₂'s fitted energy.", "Our list of phases has no other structure of this formula, so none was compared.", "The moments on plutonium are the spins alone, without the orbital moment, which opposes the spin and is usually as large or larger. The real moments on plutonium, and their order, may be quite different, or they may vanish.", "Plutonium has no stable isotope, so this crystal is radioactive.", "The formation energy isn't corrected for spin–orbit coupling.", "In our tests on NpO₂ and PuO₂, the gap in r²SCAN+U was 0.9 to 1.4 eV too narrow (against the measured gaps in McCleskey et al., J. Appl. Phys. 113, 013515, 2013).", "r²SCAN+U can choose the wrong magnetic order, or give one to a crystal that really has none."], "caution": "Some of these results are doubtful; see the notes after them.", "values": {"formation_energy_eV_per_atom": -3.305, "energy_above_hull_meV_per_atom": 74, "band_gap_eV": 2.2, "gap_is_direct": false, "least_direct_gap_eV": 2.22, "density_g_per_cm3": 4.75, "volume_Å3_per_atom": 15.96, "magnetic_order": "ferromagnetic", "kind_of_order_is_decided_in_this_method": false, "net_moment_μB_per_formula_unit": 4.0, "band_gap_with_spin_orbit_eV": 2.27, "dimensions_of_bonding": 3, "is_polar": false, "nearest_neighbours_Å": {"Li–F": 1.91, "Pu–F": 2.15, "Rb–F": 2.76}, "neighbours": {"Rb1": "12 F (6 at 2.97 and 6 at 3.11 Å) [RbF₁₂ cuboctahedron]", "Rb2": "12 F (3 at 2.76, 6 at 3.00 and 3 at 3.54 Å) and 1 Li at 3.02 Å [RbF₁₂ cuboctahedron]", "Li": "6 F (3 at 1.91 and 3 at 2.46 Å) [LiF₆ octahedron, uneven bonds, angles 75 to 102°]", "Pu": "6 F at 2.15 Å [PuF₆ octahedron, angles 86 to 94°]", "F1": "2 Li at 1.91 Å (180° apart) and 4 Rb (2 at 2.76 and 2 at 2.97 Å)", "F2": "1 Pu at 2.15 Å, 1 Li at 2.46 Å and 4 Rb (2 at 3.00, 1 at 3.11 and 1 at 3.54 Å)"}, "shortest_distances_of_other_pairs_Å": {"Li–Li": 3.83, "Rb–Pu": 3.85}, "lowest_mixture_of_other_formulas": [{"formula": "Rb2PuF6", "space_group": "P-62m", "share_of_atoms": 0.6, "formation_energy_eV_per_atom": -3.578, "structure_is_by_analogy": true}, {"formula": "LiF", "space_group": "Fm-3m", "share_of_atoms": 0.267, "formation_energy_eV_per_atom": -3.182, "structure_is_from": "the Materials Project"}, {"formula": "RbF", "space_group": "Fm-3m", "share_of_atoms": 0.133, "formation_energy_eV_per_atom": -2.881, "structure_is_from": "the Materials Project"}], "energy_above_that_mixture_meV_per_atom": 74}, "structure": {"cell": {"a": 5.931, "c": 7.86}, "sites": [["Rb", "1a", 0, 0, 0], ["Rb", "2d", "1/3", "2/3", 0.2748], ["Li", "2d", "1/3", "2/3", 0.8911], ["Pu", "1b", 0, 0, 0.5], ["F", "3e", 0.5, 0, 0], ["F", "6i", 0.1653, 0.8347, 0.6686]], "relaxed_in": "r²SCAN+U (U = 1 eV on Pu)", "before_relaxation": {"source": "a calculated one from the Alexandria database", "space_group": "P-3m1", "cell": {"a": 6.079, "c": 7.944}, "sites": [["Rb", "1a", 0, 0, 0], ["Rb", "2d", "1/3", "2/3", 0.2804], ["Li", "2d", "1/3", "2/3", 0.8948], ["Pu", "1b", 0, 0, 0.5], ["F", "3e", 0.5, 0, 0], ["F", "6i", 0.1643, 0.8357, 0.6612]]}}, "notes_on_the_results": {"notes": ["The lowest orders that were compared lie within 1 meV per magnetic atom of each other, so in this method the crystal would order only below about 10 K, if at all, unless other pairs of spins couple more strongly.", "Through its 6 F, Li shares corners with 3 Li (Li–F–Li 180°) and 3 Pu. Through its 6 F, Pu shares corners with 6 Li. That count leaves out Rb.", "The magnetic order is undecided, since the lowest states are too close to rank with confidence.", "Occupations of the f shells' natural orbitals, out of 1 for each spin, with U = 1 eV on Pu: Pu, majority 0.99 × 4, 0.14 × 2, 0.08 and minority 0.11 × 2, 0.09, 0.04 × 3, 0.00. These 5f orbitals are found without spin–orbit coupling, which would mix them, so the real states are combinations of them.", "The electrons with a U may settle in several states, and this is the lowest that a search found in this cell.", "The band gap is indirect, from H to A. Both edges of the gap belong to the majority spin. The least direct gap within one spin lies at Γ."]}, "run_times": {"relaxation_and_ground_state": ["The learned potential PET-OMat, first guess at the structure, which DFT may not use (15 atoms): 10 s on 4 vCPUs (AMD EPYC).", "r²SCAN+U single point, 6 runs (spin-polarised): from 21 s (15 atoms, 36 k-points, light settings) to 43 s (30 atoms, 24 k-points, light settings) on 4 vCPUs (Intel Xeon), summing to 3.3 min.", "r²SCAN+U single point, 5 runs (spin-polarised): from 17 s (15 atoms, 288 k-points) to 36 s (30 atoms, 144 k-points) on 16 vCPUs, summing to 2.0 min.", "r²SCAN+U search for the lowest filling of the orbitals, 2 runs (15 atoms, 18 k-points, spin-polarised, light settings): 17 to 58 s each on 4 vCPUs (Intel Xeon).", "r²SCAN+U relaxation (15 atoms, 36 k-points, spin-polarised, 8 steps): 65 s on 16 vCPUs (Intel Xeon).", "r²SCAN+U single point with band energies, 2 runs (15 atoms, 288 k-points, spin-polarised): 36 s (bands at 15 k-points) and 44 s (bands at 39 k-points) on 16 vCPUs (Intel Xeon).", "r²SCAN+U single point with band energies (15 atoms, 36 k-points, bands at 12 k-points, spin-polarised): 56 s on 4 vCPUs (Intel Xeon).", "r²SCAN+U+SOC single point with band energies (15 atoms, 36 k-points, bands at 12 k-points): 91 s on 16 vCPUs (Intel Xeon).", "Together these used 1.9 vCPU-hours."]}}